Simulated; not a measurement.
{"step": "SiFN(CH3)2* → SiN(CH3)2* + F*", "face": "ZrSi₂(021)", "about": "Part of a network of reactions for the thermal atomic layer deposition of ZrSi2 on itself. The slab was cut from the crystal at rev-vdW-DF2's lattice (a = 3.698, b = 14.789, c = 3.674 Å), and is 8.9 Å thick, with its lowest 56% of atoms held and Si outermost. In rev-vdW-DF2 it had the lowest surface energy, by only 2.8%, of 36 endings of 9 low-index faces that aren't polar, each in its smallest cell, at chemical potentials midway between those of the film's equilibria with its two neighbouring solids. In rev-vdW-DF2's tests of this slab with Cl, CO and an adatom, a finer k-mesh than the energies' moved an energy of adsorption by up to 0.02 eV (1.3%), a wider cell (where the site was the same) by 0.03 eV (2.3%), and more held layers by 0.10 eV (7.1%), where the percentages are of those energies' mean size. By rev-vdW-DF2's static energies this ending would take up more Si even at the film's Si-poor limit, so a lone fragment here binds to a face that would probably be partly covered.", "method": "Plane-wave PAW DFT in our DFT code. rev-vdW-DF2 made the structures and vibrations, from starts that learned potentials proposed, and r²SCAN+rVV10, optB88-vdW and RPBE are single points on those structures. optB88-vdW is close kin to rev-vdW-DF2, so their agreement shows little, and RPBE has no dispersion, so it binds large fragments too weakly. A star marks what is adsorbed. Each fragment is alone in its cell on a clean face, where a film that grows is crowded and rough. Energies are electronic, with no zero-point energy unless they say so. The slab is Zr18Si36, with its lowest 30 atoms held, in a cell of 0.92 nm² by 27.5 Å, with a dipole correction. Its k-mesh is 2×2 shifted for structures and 3×3 for energies, which are extrapolated from a Gaussian smearing of 0.2 eV. Each energy had a search for lower electronic states. rev-vdW-DF2's also tested for a magnet, and the other methods have spin only where it found one. Wavenumbers are with the slab held still, so by the reduced mass the stretch of a bond to one of its atoms is too low, by up to about half where that atom is much the lighter. Reactants and products are each at their lowest found, and apart, from runs that aren't among those timed here. Atoms count as bonded within 1.22 times the sum of their covalent radii plus 0.1 Å, and hollows of different stacking aren't told apart.", "search": "The learned potential PET-MAD began 18 scans and 40 guesses with the bonds half made, and refined the lowest, which it also tried at 24 other places. Another learned potential climbed from 32 copies of the lowest tops. DFT tried 4 of the lowest paths, and a lower one may exist. Moves between sites and conformers are taken to be faster than the step. One calculator jumped between all these structures, which is the likely cause of any warning on its trajectory's energy.", "known_errors": ["Against 15 barriers of small molecules on Ru, Rh, Ir and NiAl, derived from measurements (three are those of functionals that match molecular beams, one of them RPBE), the mean absolute error was 0.41 eV (46% of the mean size) in rev-vdW-DF2, 0.50 (55%) in r²SCAN+rVV10, 0.35 (39%) in optB88-vdW and 0.16 (18%) in RPBE. On average rev-vdW-DF2 put the 7 from the gas 0.56 eV (77%) too low, the 5 splittings on the surface 0.29 eV (31%) too low and the 3 recombinations 0.28 eV (22%) too high. In rev-vdW-DF2, 29 differences between them of over 0.2 eV (0.87 on average) were 58% off, and 86% had the right sign. So rev-vdW-DF2 missed our pass mark (0.2 eV and 25%, with differences under 50% off and 85% right in sign). RPBE met it. Trends between faces are barely tested. No measured case had a halogen, a precursor or a large ligand, or was on Mo or a silicide.", "A random 162 steps were searched again on PET-MAD alone, about three times as hard and from another seed. In rev-vdW-DF2 its top was over 0.1 eV lower (about 14% of a typical barrier) in 24, and that much higher in 11. Only 10 of the lower ones were converged saddles that lead to the products, and those were at most 0.5 eV lower.", "As a test of the program alone, VASP made r²SCAN+rVV10 single points on the same structures for 1099 steps of smaller fragments without spin. Its barriers differed from our DFT code's by a mean 0.004 eV (0.6% of their mean size), and by at most 0.03."], "outcome": "The top is a saddle that was converged on DFT's forces, with a negative curvature along its mode. DFT relaxations from its two sides gave the structures before and after it. Those could stop at 0.05 eV/Å, so either may be a shelf and no true minimum.", "top_above_the_reactants_eV": {"rev-vdW-DF2": 0.49, "r²SCAN+rVV10": 0.66, "optB88-vdW": 0.52, "RPBE": 0.46, "range": "0.20 eV, 38% of their mean size (0.17 eV without RPBE)"}, "reaction_energy_eV": {"rev-vdW-DF2": -0.33, "r²SCAN+rVV10": -0.33, "optB88-vdW": -0.25, "RPBE": -0.4, "range": "0.15 eV, 46% of their mean size (0.08 eV without RPBE)", "signs": "agree"}, "rates": {"about": "By transition-state theory, at kT/h over the highest in free energy of the top and the two sides, with no tunnelling, diffusion or count of equivalent paths. Where two fragments meet, a constant is per site, and is to be multiplied by both coverages. The adsorbate's atoms vibrate harmonically on a rigid slab, with imaginary modes and those under 50 cm⁻¹ raised to that, which understates the entropy of what is loosely bound.", "°C": [200, 300, 400], "forward": {"rev-vdW-DF2_zero_point_change_to_the_top_eV": -0.03, "rev-vdW-DF2_prefactor_over_the_top_at_300_°C_per_s": "1.3e+13", "log10_rate_constant_per_s": {"rev-vdW-DF2": [8.2, 9.1, 9.7], "r²SCAN+rVV10": [6.4, 7.6, 8.5], "optB88-vdW": [7.9, 8.8, 9.5], "RPBE": [8.5, 9.3, 9.9], "range": [2.1, 1.7, 1.4], "range_without_RPBE": [1.8, 1.5, 1.2]}}, "backward": {"rev-vdW-DF2_zero_point_change_to_the_top_eV": -0.01, "rev-vdW-DF2_prefactor_over_the_top_at_300_°C_per_s": "3.5e+12", "log10_rate_constant_per_s": {"rev-vdW-DF2": [3.9, 5.4, 6.5], "r²SCAN+rVV10": [2.0, 3.9, 5.2], "optB88-vdW": [4.4, 5.8, 6.8], "RPBE": [3.4, 5.0, 6.2], "range": [2.4, 1.9, 1.6], "range_without_RPBE": [2.4, 1.9, 1.6]}}}, "in_rev-vdW-DF2": {"apart": {"SiFN(CH3)2*": "Si to 2 Si and 1 Zr", "SiN(CH3)2*": "Si to 3 Si and 2 Zr", "F*": "F to 1 Si and 1 Zr"}, "along_the_path": {"before": {"eV_against_the_top_on_the_structures_mesh": -0.15, "parting_Si10–F11_Å": 1.75, "bonded": "Si to 2 Si and 2 Zr; F to 1 Zr"}, "top": {"eV_against_the_top_on_the_structures_mesh": 0.0, "parting_Si10–F11_Å": 2.21, "bonded": "Si to 3 Si and 2 Zr; F to 1 Zr"}, "after": {"eV_against_the_top_on_the_structures_mesh": -0.1, "parting_Si10–F11_Å": 2.84, "bonded": "Si to 3 Si and 2 Zr; F to 1 Zr"}}, "at_the_top": {"bonds_to_the_slab_Å": {"Si10–Si(s)": [2.41, 2.5, 2.87], "Si10–Zr(s)": [2.93, 3.03], "F11–Zr(s)": [2.1]}, "own_bonds_Å": {"C1–N5": 1.46, "N5–C6": 1.46, "N5–Si10": 1.71, "Si10–F11": 2.21}, "bader_charge_e": -0.5, "bader_charges_e": {"C1": 0.35, "N5": -1.44, "C6": 0.35, "Si10": 0.95, "F11": -0.78}, "work_function_eV": {"clean": 4.95, "with_it": 4.3}, "d_band_centre_of_the_bonded_atoms_when_clean_eV": 1.31, "largest_move_of_a_slab_atom_Å": 0.23, "wavenumbers_cm-1": "125i 48 58 79 112 137 161 194 201 207 278 334 379 413 667 975 1051 1073 1118 1158 1270 1395 1417 1421 1429 1443 1465 2891 2898 2931 2940 2996 3032", "structure_Å": "C1 0.00 0.00 3.03; H2 0.29 0.71 2.25; H3 -0.71 0.51 3.71; H4 0.90 -0.26 3.62; N5 -0.60 -1.19 2.46; C6 -1.03 -2.18 3.44; H7 -1.41 -3.08 2.95; H8 -0.18 -2.46 4.09; H9 -1.83 -1.77 4.09; Si10 -0.84 -1.39 0.77; F11 -2.89 -2.12 1.18; Si(s) -0.56 -1.55 -2.08; Zr(s) -3.19 -1.95 -0.89; Zr(s) -1.15 1.00 -1.06; Si(s) 1.13 -0.52 -0.50; Si(s) -0.78 -3.45 -0.47"}}, "run_times": ["a search for a fragment's poses with the learned potential PET-MAD (65 atoms): 404 s on 16 vCPUs (AMD EPYC).", "a search for a step's saddles with the learned potential PET-MAD (65 atoms): 613 s on 16 vCPUs (AMD EPYC).", "rev-vdW-DF2 search for a saddle and its ends in our DFT code, with the learned potential PET-MAD choosing the steps, 2 runs (65 atoms): 200 to 372 s each on 16 vCPUs (AMD EPYC).", "rev-vdW-DF2 relaxation of a slab in our DFT code (54 atoms): 18 s on 16 vCPUs (AMD EPYC).", "rev-vdW-DF2 single point on a slab in our DFT code, with a search for lower electronic states, 3 runs (54 to 65 atoms): 10 to 348 s each on 16 vCPUs (AMD EPYC, Intel Xeon).", "r²SCAN+rVV10 single point on a slab in our DFT code, with a search for lower electronic states, 2 runs (54 to 65 atoms): 109 to 227 s each on 16 vCPUs (Intel Xeon).", "optB88-vdW single point on a slab in our DFT code, with a search for lower electronic states, 2 runs (54 to 65 atoms): 35 to 75 s each on 16 vCPUs (AMD EPYC, Intel Xeon).", "RPBE single point on a slab in our DFT code, with a search for lower electronic states, 2 runs (54 to 65 atoms): 20 to 42 s each on 16 vCPUs (AMD EPYC, Intel Xeon).", "searches for saddles and their ends with a learned potential, and not DFT (65 atoms): 45 s on one shared H100.", "rev-vdW-DF2 force constants of an adsorbate by finite differences in our DFT code, 2 runs (65 atoms): 370 to 494 s each on 16 vCPUs (AMD EPYC)."]}